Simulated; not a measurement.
{"formula": "MoSAt", "space_group": "F-43m", "property": "refractive index and optical absorption", "method": {"name": "r²SCAN+rVV10 by independent particles, moved to HSE06's gap, without excitons, local fields, phonons or spin–orbit coupling", "program": "dft", "known_error": "In our tests on 54 crystals with direct gaps over 1.2 eV, it missed the refractive index measured below the gap by 3% on average, while Abbe numbers were about a quarter too high, and absorption near the edge was often only half the measured."}, "notes": ["If p, d or f levels of At form a band edge, spin–orbit coupling mixes them, which can brighten a weak or forbidden transition, though not one that parity forbids.", "The onsets share the error of HSE06's gap. We have no test on such crystals, and in our tests on other compounds of early transition metals HSE06 was usually wider than the measured gap, mostly an edge of absorption, by 0.4 to 1.0 eV.", "The remaining notes are on the crystal's structure and ground state.", "Nearly all the compounds of At from which the hull is built are copies of like elements' compounds, so a missing competing phase is likelier than usual.", "Spin–orbit coupling, left out unless a result names it, is strong in At. In our r²SCAN tests it raised four astatides' formation energies by 0.2 eV per At atom, lowered KAtF₄'s by as much, and narrowed the astatides' gaps by up to 0.9 eV.", "The ground state's two gaps alone don't show whether spin–orbit coupling has inverted the bands.", "With spin–orbit coupling a gap in r²SCAN+rVV10 is usually too narrow, unless the bands are inverted, so it needn't be nearer the real one than the gap without."], "caution": "Some of these results are doubtful; see the notes after them.", "structure": {"cell": {"a": 10.597}, "sites": [["Mo", "16e", 0.0923, 0.0923, 0.0923], ["S", "16e", 0.8747, 0.8747, 0.8747], ["At", "16e", 0.3753, 0.3753, 0.3753]], "relaxed_in": "r²SCAN+rVV10", "starting_structure": "a guess, made by putting other elements into another crystal's structure, with its cell estimated from like compounds, by learned potentials and a fit to DFT's volumes"}, "values": {"refractive_index_at_long_wavelengths": 3.17, "electronic_permittivity": 10.1, "refractive_index_at_589_nm": 3.8, "abbe_number": null, "onset_of_direct_absorption_at_1_per_μm_eV": 1.89, "onset_above_band_gap_eV": 0.66, "onset_of_direct_absorption_at_10_per_μm_eV": 2.45, "direct_absorption_at_589_nm_per_μm": 4.2, "efficiency_of_an_ideal_solar_cell_0.5_μm_thick_by_direct_absorption_percent": 15.1}, "ground_state": {"method": "r²SCAN+rVV10", "program": "dft", "energy_above_hull_meV_per_atom": 0, "magnetic_order": "none"}, "notes_on_the_results": {"notes": ["Every transition is moved up by 0.64 eV, which makes the least direct gap 1.66 eV, as in HSE06. The band gap in HSE06 is 1.23 eV, and without phonons nothing is absorbed between the two.", "The transition across r²SCAN+rVV10's least direct gap, at X, is forbidden or nearly so: its Kane energy 2|p|²/m is under 0.01 eV. The first transition at that point whose mean Kane energy is 1 eV or more lies 1.77 eV higher.", "Up to 9 eV, the mean ε₂, smoothed by 0.1 eV, has 5 peaks, of which the lowest in energy and the most prominent are 14 at 3.4 eV, 12 at 3.9 eV, 14 at 4.6 eV and 11 at 5.4 eV.", "Light of 589 nm lies above the direct gap, so the index there is the real part of a complex one, which we haven't tested and which can change fast with the wavelength. The index rises by 0.3425 from 656 to 486 nm, for an Abbe number of 8.2, which doesn't count, since the crystal absorbs at or near those wavelengths.", "Sunlight (AM1.5G) offers 38.7 mA/cm² above the band gap of 1.23 eV, of which a film 500 nm thick on a mirror, with no reflection at its front, absorbs 17.9 by direct transitions. With only the radiative loss of a perfect absorber with that gap, a film's efficiency would be 15.1%. With so indirect a gap a real film also absorbs with a phonon's help, as silicon does, and could be far more efficient.", "Spin–orbit coupling, which is left out, narrows the least direct gap by 0.07 eV, and may move the onsets by as much. A solar cell's efficiency could be far from this one.", "The remaining notes are on the crystal's structure and ground state.", "At its size, the gap in r²SCAN+rVV10 is typically 20 to 40% too narrow, by our tests, and can be under half the real one."]}, "run_times": {"this_property": ["HSE06 single point (12 atoms, 4×4×4 k-mesh): 72 s on 16 vCPUs (Intel Xeon).", "r²SCAN+rVV10 single point with independent-particle optics, 2 runs (12 atoms, 5×5×5 k-mesh): 42 s (1 k-point for the optics, 39 empty bands) and 5.6 min (75 empty bands, k·p interpolation between the k-points) on 4 vCPUs (Intel Xeon).", "Together these used 44 vCPU-minutes."]}}